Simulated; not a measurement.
{"formula": "KMgF3", "space_group": "Pm-3m", "property": "the electronic permittivity and Born charges in a chosen functional, on the same structure", "method": {"name": "the electrons' response, starting from the crystal as relaxed in r²SCAN", "program": "our DFT code", "settings": {"functional": "pbesol"}, "run_in": "PBEsol", "as_run": ["Our DFT code calculated the response to a field by perturbation theory in PBEsol, on the structure from r²SCAN."], "by_quantity": ["birefringence: PBEsol, on the structure from r²SCAN, of the electrons alone, at long wavelengths; in size", "electronic permittivity: PBEsol, on the structure from r²SCAN", "refractive index: PBEsol, on the structure from r²SCAN, of the electrons alone, at long wavelengths"], "in_general": "Perturbation theory in the chosen functional, with no U, gives the electrons' response to a uniform field, with local fields and exchange and correlation. The structure and magnetic order stay the ground state's, so a difference between functionals is the electrons' alone. Against about 20 crystals' measurements, the mean permittivity in PBEsol was typically 10% high, in r²SCAN 4% high and in HSE06 2% off, more at narrow gaps. Our DFT code, or in a repeat VASP, gives the permittivity and the Born charges, and our own scripts impose the crystal's symmetry and the charges' sum rule, and take square roots for the indices."}, "notes": ["Our DFT code calculated the response to a field by perturbation theory in PBEsol, on the structure from r²SCAN."], "values": {"electronic_permittivity_in_PBEsol": 2.12, "refractive_index_in_PBEsol": 1.457, "birefringence_in_PBEsol": 0}, "structure": {"cell": {"a": 3.981}, "sites": [["K", "1a", 0, 0, 0], ["Mg", "1b", 0.5, 0.5, 0.5], ["F", "3c", 0, 0.5, 0.5]], "relaxed_in": "r²SCAN", "starting_structure": "a measured one from the Crystallography Open Database"}, "notes_on_the_results": {"notes": ["Electronic permittivity ε∞, with the ions held: 2.12. Well below the gap and above the vibrations, the mean gives a refractive index of 1.457.", "Born charges in e, as means over directions: K +1.19, Mg +2.00, F −1.06 (principal values −1.27, −0.96 and −0.96)."]}, "run_times": {"this_calculation": ["Our DFT code, PBEsol single point (5 atoms, 128 k-points): 1 s on 4 vCPUs (AMD EPYC).", "Our DFT code, PBEsol DFPT permittivity and Born charges with their ground state (5 atoms, 128 k-points): 3 s on 4 vCPUs (AMD EPYC).", "Together these used 16 vCPU-seconds."]}}